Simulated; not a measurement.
{"formula": "Y4Cu2In5", "space_group": "P2/m", "property": "relaxed structure and formation energy", "method": {"name": "r²SCAN", "program": "dft", "known_error": "On alloys and other crystals with few anions or none in our tests, it missed measured formation enthalpies by 0.05 eV per atom and volumes by 1.5% on average. Its competing phases and elements may have used any of our builds. Put on one zero, their energies agreed within 0.13 meV per atom in nine of ten, but about one magnetic run in fifty ended in another state."}, "notes": ["The hull is built from a list of measured and predicted phases of these elements, in the same method. Most of those were relaxed by a learned potential and then loosely by DFT, which in a few left the potential's cell as it was.", "In our tests the cohesive energies of 22 transition metals missed by 0.4 eV per atom on average, and a compound carries its elements' errors in proportion.", "The states at the Fermi level are averaged over about 0.1 eV.", "A label such as Y1 counts that element's sites, in the structure's order.", "The formation energy is relative to hcp Y (ferromagnetic in r²SCAN, unlike the real metal; the moments lower that metal by about 40 meV per Y atom), fcc Cu and tetragonal In.", "Our list of phases has no other structure of this formula, so none was compared."], "values": {"formation_energy_eV_per_atom": -0.487, "energy_above_hull_meV_per_atom": 68, "cohesive_energy_eV_per_atom": 3.78, "band_gap_eV": 0.0, "states_at_fermi_level_per_eV_per_atom": 0.57, "unenhanced_sommerfeld_coefficient_mJ_per_K2_per_mol_of_atoms": 1.34, "density_g_per_cm3": 6.67, "volume_Å3_per_atom": 23.92, "magnetic_order": "none", "dimensions_of_bonding": 3, "is_polar": false, "nearest_neighbours_Å": {"Cu–Cu": 2.55, "Cu–In": 2.84, "Y–Cu": 2.91, "In–In": 3.01}, "neighbours": {"Y1": "4 Cu (2 at 2.91 and 2 at 2.92 Å), 6 In (2 at 3.27, 2 at 3.28 and 2 at 3.31 Å) and 3 Y (2 at 3.69 and 1 at 3.73 Å)", "Y2": "2 Cu at 2.92 Å (78° apart), 8 In at 3.22 to 3.34 Å and 2 Y at 3.69 Å", "Cu": "1 Cu at 2.55 Å, 2 In at 2.84 and 2.89 Å and 6 Y (2 at 2.91 and 4 at 2.92 Å)", "In1": "6 In (2 at 3.01, 2 at 3.06 and 2 at 3.69 Å) and 4 Y at 3.23 Å", "In2": "1 Cu at 2.89 Å, 5 In at 3.06 to 3.69 Å and 6 Y (2 at 3.28 and 4 at 3.31 Å)", "In3": "1 Cu at 2.84 Å, 5 In at 3.01 to 3.69 Å and 6 Y (2 at 3.22, 2 at 3.27 and 2 at 3.34 Å)"}, "lowest_mixture_of_other_formulas": [{"formula": "YCuIn", "space_group": "P-62m", "share_of_atoms": 0.545, "formation_energy_eV_per_atom": -0.5, "structure_is_from": "the Materials Project"}, {"formula": "Y3In5", "space_group": "Pnma", "share_of_atoms": 0.364, "formation_energy_eV_per_atom": -0.621, "structure_is_from": "the Materials Project"}, {"formula": "YIn", "space_group": "Cmcm", "share_of_atoms": 0.091, "formation_energy_eV_per_atom": -0.621, "structure_is_by_analogy": true}], "energy_above_that_mixture_meV_per_atom": 68}, "structure": {"cell": {"a": 7.579, "b": 3.687, "c": 9.446, "beta": 94.46}, "sites": [["Y", "2m", 0.2735, 0, 0.5639], ["Y", "2m", 0.316, 0, 0.1433], ["Cu", "2n", 0.4322, 0.5, 0.3721], ["In", "1b", 0, 0.5, 0], ["In", "2n", 0.0503, 0.5, 0.3249], ["In", "2n", 0.3355, 0.5, 0.8496]], "relaxed_in": "r²SCAN", "before_relaxation": {"source": "a calculated one from the Alexandria database", "space_group": "P2/m", "cell": {"a": 7.673, "b": 3.687, "c": 9.511, "beta": 94.42}, "sites": [["Y", "2m", 0.2757, 0, 0.5655], ["Y", "2m", 0.3125, 0, 0.1447], ["Cu", "2n", 0.4314, 0.5, 0.3718], ["In", "1b", 0, 0.5, 0], ["In", "2n", 0.0485, 0.5, 0.3274], ["In", "2n", 0.339, 0.5, 0.8525]]}}, "notes_on_the_results": {"notes": ["DFT reaches this structure both by itself and after a learned potential has taken the relaxation's first steps. No distortion of lower symmetry was looked for, except any that an order of spins or orbitals brings, so the crystal may be unstable against one.", "The YIn in the mixture lies 17 meV per atom below a measured form, which is in space group Pm-3m (COD 1539397).", "No lower state came from starting with parallel or opposed spins."]}, "run_times": {"relaxation_and_ground_state": ["The learned potential PET-MAD, first guess at the structure, which DFT may not use (11 atoms): 15 s on 4 vCPUs (AMD EPYC).", "r²SCAN single point, 4 runs (11 atoms): from 15 s (120 k-points, light settings) to 32 s (36 k-points, spin-polarised) on 4 vCPUs (Intel Xeon), summing to 94 s.", "r²SCAN single point, 9 runs: from 11 s (11 atoms, 120 k-points, spin-polarised, light settings) to 40 s (22 atoms, 72 k-points, spin-polarised, light settings) on 16 vCPUs (Intel Xeon), summing to 3.3 min.", "r²SCAN relaxation, 3 runs (11 atoms): from 18 s (60 k-points, 4 steps) to 32 s (144 k-points, 5 steps) on 16 vCPUs (Intel Xeon), summing to 75 s.", "r²SCAN single point with band energies (11 atoms, 168 k-points, bands at 258 k-points): 19 s on 16 vCPUs (Intel Xeon).", "Together these used 85 vCPU-minutes."]}}